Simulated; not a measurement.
{"formula": "Th6PdSb2", "space_group": "P-62m", "property": "optical response and colour of a metal", "method": {"name": "r²SCAN+rVV10", "program": "dft", "known_error": "In our tests on 21 metals, its reflectance near 633 nm missed the measured one by 4 percentage points in the median, but by 19 to 28 in copper, TiN and AuAl₂, and in an earlier test by 38 in VN."}, "notes": ["The spectrum is that of independent particles, without local fields or spin–orbit coupling. The free electrons' damping isn't calculated, but taken as 0.1 eV. The transitions between bands are smeared by 0.1 eV, and their lifetimes, which would smooth peaks and dips, are left out.", "A reflectance is a flat surface's at normal incidence, and the colour is that of its mirror reflection in daylight. They and ε are means over polarisations. The film is free-standing and has that mean ε, and the sunlight is AM1.5G. The sphere is far smaller than the wavelength, and a value for a range is a mean over photon energy.", "The lowest plasmon is taken as the first energy at which ε₁ rises through zero with an ε₂ under 2, or under 5 if that zero is sharp. The strongest peak of energy loss can lie far higher. Over 8 eV ε₁ often grazes zero, so the plasmon can be many eV wide, and another zero could have counted. Its energy hasn't been tested against measurement."], "values": {"unscreened_plasma_energy_of_free_electrons_eV": 3.22, "least_unscreened_plasma_energy_over_polarisations_eV": 2.33, "polarisation_of_plasmon_and_onset": "along c", "lowest_plasmon_eV": 14.3, "interband_onset_eV": null, "reflectance_percent": {"450 nm": 57, "550 nm": 67, "633 nm": 70, "650 nm": 70}, "permittivity_at_633_nm": {"ε1": -14, "ε2": 23}, "interband_ε2": {"0.5 eV": 117, "0.75 eV": 77, "1 eV": 62, "1.25 eV": 47, "1.5 eV": 39, "2 eV": 21, "3 eV": 9.8, "5 eV": 9.4}, "plasmonic_quality_−ε1/ε2_at_633_nm": 0.63, "colour_CIELAB": {"L*": 86, "a*": -1, "b*": 9, "C*": 9}, "sunlight_absorbed_by_an_opaque_piece_percent": 32, "daylight_through_a_10_nm_film_percent": 23, "width_of_hyperbolic_range_eV": 0.0, "absorption_of_a_small_sphere_in_water_um2_per_um3": {"400 to 700 nm": 18, "700 to 1350 nm": 3.1}, "mean_interband_ε2_from_800_to_2500_nm": 65}, "structure": {"cell": {"a": 8.728, "c": 3.962}, "sites": [["Th", "3f", 0.4193, 0, 0], ["Th", "3g", 0.749, 0, 0.5], ["Pd", "1a", 0, 0, 0], ["Sb", "2d", "1/3", "2/3", 0.5]], "relaxed_in": "r²SCAN+rVV10", "starting_structure": "a calculated one from the Open Quantum Materials Database"}, "ground_state": {"method": "r²SCAN+rVV10", "program": "dft", "energy_above_hull_meV_per_atom": 0, "magnetic_order": "none"}, "notes_on_the_results": {"notes": ["The free electrons' plasma energy is 3.22 eV (2.3 across c and 4.5 along c). The plasmon is given for light polarised along c, where the crystal conducts best. With the transitions between bands, the lowest plasmon lies at 14.30 eV, where that polarisation's ε₁ rises through zero and ε₂, with the free electrons' part, is 0.59.", "Up to 8 eV, the mean ε₂ of the transitions between bands has a local peak of 11 at 4.2 eV. For light polarised along c, the ε₂ of the transitions between bands is already over 1 at 0.3 eV, the lowest energy that is looked at, so no onset is given. A clear window, in which it stays under 1 just above the plasmon, is looked for only where the plasmon lies under 5 eV.", "At 633 nm, depending on the polarisation, it reflects 68% across c and 75% along c, a contrast of 7 points.", "The absorption of a small sphere of it in water has no strong, clear peak between 0.5 and 5 eV, but rises to 56 μm² per μm³ by 5 eV. The sphere's plasmon needs ε₁ near −3.5 and a small ε₂.", "From 3.59 eV to 4.20 eV, ε₁ is negative for one polarisation and positive for another, and that is the widest of several such stretches. But to count as hyperbolic it has to be larger in size than ε₂ in both, and no such range is 0.05 eV wide. Within that stretch it comes nearest at 4.13 eV, where ε is 0.71 + 12i across c and −0.61 + 10i along c."]}, "run_times": {"this_property": ["r²SCAN+rVV10 single point with independent-particle optics (9 atoms, 275 k-points, 209 bands, k·p interpolation between the k-points): 79 s on 4 vCPUs (AMD EPYC)."]}}